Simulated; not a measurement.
{"formula": "Ta10Ga6N", "space_group": "P-31m", "property": "relaxed structure and formation energy", "method": {"name": "r²SCAN", "program": "our DFT code", "known_error": "On alloys and other crystals with few anions or none in our tests, it missed measured formation enthalpies by 0.05 eV per atom and volumes by 1.5% on average. Its competing phases and elements may have used one too. Put on one zero, their energies agreed within 0.13 meV per atom in nine of ten, but about one magnetic run in fifty ended in another state."}, "notes": ["A learned potential took the relaxation's first steps, and DFT finished it. No distortion of lower symmetry was looked for, except any that an order of spins or orbitals brings, so the crystal may be unstable against one.", "The values with spin–orbit coupling rest on a further run, with no atom moved. All the others leave it out. In our tests on six compounds, our DFT code and VASP differed by 0.01 eV per atom on average in the coupling's effect on the formation energy.", "The hull is built from a list of measured and predicted phases of these elements, in the same method. Most of those were relaxed by a learned potential and then loosely by DFT, which in a few left the potential's cell as it was.", "In our tests the cohesive energies of 22 transition metals missed by 0.4 eV per atom on average, and a compound carries its elements' errors in proportion.", "The states at the Fermi level are averaged over about 0.1 eV.", "A label such as Ta1 counts that element's sites, in the structure's order.", "The formation energy is relative to bcc Ta, α-Ga and N₂ molecules.", "Our list of phases has no other structure of this formula, so none was compared."], "values": {"formation_energy_eV_per_atom": -0.488, "energy_above_hull_meV_per_atom": 0, "cohesive_energy_eV_per_atom": 6.45, "band_gap_eV": 0.0, "states_at_fermi_level_per_eV_per_atom": 0.31, "unenhanced_sommerfeld_coefficient_mJ_per_K2_per_mol_of_atoms": 0.74, "density_g_per_cm3": 13.93, "volume_Å3_per_atom": 15.72, "magnetic_order": "none", "formation_energy_with_spin_orbit_eV_per_atom": -0.498, "band_gap_with_spin_orbit_eV": 0.0, "states_at_fermi_level_with_spin_orbit_per_eV_per_atom": 0.35, "dimensions_of_bonding": 3, "is_polar": false, "nearest_neighbours_Å": {"Ta–N": 2.22, "Ta–Ta": 2.62, "Ta–Ga": 2.67}, "neighbours": {"Ta1": "8 Ta (2 at 2.62 and 6 at 3.28 Å) and 6 Ga at 2.69 Å", "Ta2": "8 Ta (2 at 2.62 and 6 at 3.28 Å) and 6 Ga at 2.67 Å", "Ta3": "1 N at 2.22 Å, 5 Ga at 2.69 to 2.93 Å and 10 Ta at 3.12 to 3.28 Å", "Ga": "9 Ta at 2.67 to 2.93 Å and 2 Ga at 2.98 and 3.06 Å", "N": "6 Ta at 2.22 Å [NTa₆ octahedron]"}, "lowest_mixture_of_other_formulas": [{"formula": "Ta3Ga2", "space_group": "P4/mbm", "share_of_atoms": 0.882, "formation_energy_eV_per_atom": -0.364, "structure_is_from": "the Materials Project"}, {"formula": "TaN", "space_group": "P-62m", "share_of_atoms": 0.118, "formation_energy_eV_per_atom": -1.359, "structure_is_from": "the Materials Project"}], "energy_above_that_mixture_meV_per_atom": -7}, "structure": {"cell": {"a": 7.675, "c": 5.238}, "sites": [["Ta", "2c", "1/3", "2/3", 0], ["Ta", "2d", "1/3", "2/3", 0.5], ["Ta", "6k", 0.2348, 0, 0.249], ["Ga", "6k", 0.4025, 0, 0.7455], ["N", "1a", 0, 0, 0]], "relaxed_in": "r²SCAN", "before_relaxation": {"source": "a guess, made by putting other elements into another crystal's structure, and relaxing or resizing it with learned potentials", "space_group": "P-31m", "cell": {"a": 7.652, "c": 5.249}, "sites": [["Ta", "2c", "1/3", "2/3", 0], ["Ta", "2d", "1/3", "2/3", 0.5], ["Ta", "6k", 0.2376, 0, 0.2457], ["Ga", "6k", 0.4015, 0, 0.7454], ["N", "1a", 0, 0, 0]]}}, "notes_on_the_results": {"notes": ["The relaxed crystal is itself among the listed phases, one built by analogy with a form of V₁₀Ga₆N.", "No lower state came from starting with parallel or opposed spins."]}, "run_times": {"relaxation_and_ground_state": ["The learned potential PET-MAD, first guess at the structure, which DFT may not use (17 atoms): 15 s on 4 vCPUs (AMD EPYC).", "Our DFT code, r²SCAN single point, 4 runs (17 atoms): from 11 s (175 k-points, light settings) to 20 s (45 k-points, spin-polarised) on 4 vCPUs (AMD EPYC), summing to 65 s.", "Our DFT code, r²SCAN single point, 8 runs: from 9 s (17 atoms, 175 k-points, spin-polarised, light settings) to 47 s (34 atoms, 96 k-points, spin-polarised, light settings) on 16 vCPUs (AMD EPYC), summing to 2.6 min.", "Our DFT code, r²SCAN relaxation, 2 runs (17 atoms, 5 steps): 12 s (175 k-points) and 29 s (490 k-points) on 16 vCPUs (AMD EPYC).", "Our DFT code, r²SCAN single point with band energies (17 atoms, 200 k-points, bands at 120 k-points): 19 s on 16 vCPUs (AMD EPYC).", "Our DFT code, r²SCAN single point with density of states (17 atoms, 96 k-points, 768-point k-mesh for the density of states): 15 s on 16 vCPUs (AMD EPYC).", "Our DFT code, r²SCAN+SOC single point with density of states (17 atoms, 96 k-points, 768-point k-mesh for the density of states): 38 s on 16 vCPUs (AMD EPYC).", "Together these used 77 vCPU-minutes."]}}